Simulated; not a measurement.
{"formula": "In3Te4", "space_group": "R-3m", "property": "lattice thermal conductivity", "of": {"temperature_K": 600}, "method": {"name": "the phonons' Boltzmann equation with three-phonon, four-phonon and isotope scattering but none by electrons, and wave-like tunnelling between branches, on forces from r²SCAN+rVV10", "program": "The DFT code, phono3py 4.13 and FourPhonon 1.3, with our own scripts for the force constants", "known_error": "In our tests near 300 K, some in PBEsol, crystals that were too anharmonic for this method or had imaginary modes came out at 0.3 to 4 times the measured value."}, "notes": ["The supercells' electrons are smeared by 0.2 eV, which weakens any anomaly that comes from the Fermi surface.", "Wavevectors q are in the reciprocal axes of the conventional cell.", "The values leave out spin–orbit coupling."], "caution": "Some of these results are doubtful; see the notes after them.", "structure": {"cell": {"a": 4.279, "c": 41.023}, "sites": [["In", "3a", 0, 0, 0], ["In", "6c", 0, 0, 0.4257], ["Te", "6c", 0, 0, 0.1279], ["Te", "6c", 0, 0, 0.2907]], "relaxed_in": "r²SCAN+rVV10", "starting_structure": "a calculated one from the Materials Project"}, "values": {"conductivity_W_per_m_K": null}, "ground_state": {"method": "r²SCAN+rVV10", "program": "dft", "energy_above_hull_meV_per_atom": 23, "magnetic_order": "none"}, "notes_on_the_results": {"notes": ["The conductivity isn't settled, since in displacements as large as thermal motion's at 600 K the cubic forces are 34.6% of the harmonic ones, and we trust force constants of the lattice at rest only up to 30%. The fitted force constants give no imaginary phonon.", "Its phonons' widths are on average 13.3% of their frequencies, where we trust this perturbation theory only up to 8%. Without four-phonon scattering, whose calculated rates are unsure once they are so high, the mean width would be 8.3%. Much of the heat would pass by tunnelling between modes, which this method overestimates in a crystal of weakly bound layers, chains or molecules. The solution itself came to 0.33 W/(m K), as a mean over directions. That and the figures below may be far off, and count as no values. In our tests, crystals that were too anharmonic mostly came out at 0.4 to 0.9 times their measured conductivities, but CuI at 4 times. The force constants were fitted to the forces in 114 randomly displaced supercells, without the long-range forces of Born charges, which need a gap.", "By direction, the solution came to 0.38 W/(m K) in the plane of a and b, and 0.21 along c. The lowest isn't settled, since much of it is tunnelling between modes, which this method overestimates across weakly bound layers or chains.", "In r²SCAN+rVV10 the crystal has no gap, or one of under 0.1 eV. Heat that electrons carry, which is most of a good metal's, is left out, and so is their scattering of phonons. In our test, InAs, InSb and black phosphorus, whose calculated gaps are under 0.1 eV, came within 13% of their measured conductivities. Cu, TiC and θ-TaN came within 15% of the lattice's part in published calculations that have that scattering, but W was 4 times as high. Al was about 2 to 3.5 times as high as published even without it. TiN, HfN, TaC and NbC, which were checked for their high values, were 4 to 9 times as high as published lattice parts.", "The heat capacity is 1.33 MJ/(m³ K). In displacements as large as classical thermal motion's, the cubic forces are 35% of the harmonic ones. The strongest bonds set that figure, which says little of a loosely held atom. Over all the modes, most of which carry little heat, the phonons' widths are on average 13.3% of their frequencies, and would be 8.3% without four-phonon scattering. Four-phonon collisions make 33% of the scattering of those that carry the heat.", "Half of the heat is carried by phonons below 36 cm⁻¹, and nine tenths below 98, in a spectrum that reaches 157. Half is carried by free paths of over 1.3 nm, in modes that hold 3.9% of the heat capacity. Half is carried by phonons that are faster than 1.3 km/s, and half by those that live longer than 0.98 ps. These medians follow whichever modes still carry the heat, so more scattering can raise them.", "By frequency, in steps of 20 cm⁻¹ from zero, the shares of the heat are 24, 31, 23, 9, 4, 4 and 3%, with 2% above 140. By branch, counted from the lowest at each wavevector, the first 6 carry 15, 18, 17, 8, 7 and 6%, and the other 15 together 28%.", "These are the 8 modes with the largest shares of the heat on this mesh of 1,521 wavevectors, each with its number of equivalent wavevectors, its frequency, speed and lifetime, and their joint share: branch 3 at q = (0, 0, 1/3), ×2, 7 cm⁻¹, 2.4 km/s, 83 ps, 4.5%; branch 1 at q = (1/13, 0, 2/3), ×6, 13 cm⁻¹, 1.4 km/s, 21 ps, 2.4%; branch 2 at q = (1/13, 0, 1/3), ×6, 13 cm⁻¹, 1.7 km/s, 7.7 ps, 1.8%; branch 3 at q = (0, 0, 2/3), ×2, 13 cm⁻¹, 2.1 km/s, 34 ps, 1.8%; branch 1 at q = (1/13, 0, 1/3), ×6, 11 cm⁻¹, 1.4 km/s, 9.6 ps, 1.6%; branch 2 at q = (1/13, 0, 2/3), ×6, 14 cm⁻¹, 1.6 km/s, 8.7 ps, 1.4%; branch 2 at q = (1/13, 0, 0), ×6, 13 cm⁻¹, 1.7 km/s, 4.4 ps, 1.2%; branch 3 at q = (1/13, 0, 0), ×6, 22 cm⁻¹, 2.8 km/s, 1.6 ps, 1.2%. The modes nearest Γ also stand for the longer waves that the mesh misses, so their shares, and those of the lowest frequencies, depend on the mesh. The four-phonon rates are sampled at random, so the lifetime and share of a mode that is scattered mostly that way can be far off.", "It would be 35% higher without four-phonon scattering, the same with one isotope of each element, and 2% lower by relaxation times, which treat every collision as resisting the flow. Tunnelling between modes gives 45% of it, or 0.15 W/(m K), which is left out of the shares of the heat above. Tunnelling isn't calculated again for any figure in grains, with one isotope or without four-phonon scattering. In grains of 100 nm, whose walls scatter every phonon, it is 0.32 W/(m K), or 97% as much.", "At 600 K its phonons are strongly damped. Heat then also shifts their frequencies, which is left out, and can change the value by a third or more.", "A separate calculation of its harmonic spectrum, by frozen waves, found no imaginary mode at its own wavevectors."]}, "run_times": {"this_property": ["Drawing of randomly displaced supercells: 1 s on 4 vCPUs (AMD EPYC).", "r²SCAN+rVV10 single point, 118 runs: from 10 s (28 atoms, 18 k-points) to 39 s (35 atoms, 48 k-points) on 16 vCPUs, summing to 40 min.", "phono3py and FourPhonon, phonon Boltzmann transport with three-phonon scattering and randomly sampled four-phonon processes, after a fit of force constants to given forces (7 atoms, 1,521 three-phonon q-points): 4.7 min on 16 vCPUs (AMD EPYC).", "Together these used 12 vCPU-hours."]}}